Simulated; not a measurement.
{"formula": "Sc3Ag2Zn3", "space_group": "P-62m", "property": "electric field gradients and quadrupole couplings", "method": {"name": "r²SCAN", "program": "dft", "known_error": "In our tests on 74 crystals, 83 quadrupole couplings of various elements lay typically 10% from the measured ones, and within 25% four times in five, though small ones can be far off."}, "notes": ["The gradients are for atoms at rest. Vzz is the tensor's principal value of largest size. A coupling is the size of eQVzz/h, for the isotope's tabulated quadrupole moment Q (Stone, IAEA, INDC(NDS)-0833, 2021)."], "caution": "Some of these results are doubtful; see the notes after them.", "structure": {"cell": {"a": 6.91, "c": 3.664}, "sites": [["Sc", "3f", 0.3887, 0, 0], ["Ag", "2d", "1/3", "2/3", 0.5], ["Zn", "3g", 0.775, 0, 0.5]], "relaxed_in": "r²SCAN", "starting_structure": "a guess, made by putting other elements into a known structure and scaling its cell"}, "values": {"sites": {"Sc": {"Vzz_1e21_V_per_m2": 2.43, "asymmetry": 0.39, "Vzz_axis": "at right angles to c", "isotope": "45Sc", "quadrupole_coupling_size_MHz": 12.9, "highest_NQR_line_MHz": 2.73}, "Ag": {"Vzz_1e21_V_per_m2": 4.69, "asymmetry": 0.0}, "Zn": {"Vzz_1e21_V_per_m2": 4.65, "asymmetry": 0.81, "isotope": "67Zn", "quadrupole_coupling_size_MHz": 13.7, "highest_NQR_line_MHz": 3.74}}}, "ground_state": {"method": "r²SCAN", "program": "dft", "energy_above_hull_meV_per_atom": 150, "magnetic_order": "none"}, "notes_on_the_results": {"notes": ["At Ag and Zn, a coarser mesh of k-points may change the gradient by up to a quarter, or by 0.04 × 10²¹ V/m² where it is small.", "Where the asymmetry is near 1, Vzz's sign and axis say little."]}, "run_times": {"this_property": ["r²SCAN single point with electric field gradients (8 atoms, 3,168 k-points): 19 s on 16 vCPUs (AMD EPYC).", "r²SCAN single point with electric field gradients (8 atoms, 1,377 k-points): 31 s on 4 vCPUs (AMD EPYC).", "Together these used 7.1 vCPU-minutes."]}}